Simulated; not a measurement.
{"formula": "NiSb2F8·6H2O", "space_group": "P2_1/c", "property": "orbital make-up of the electronic states", "method": {"name": "r²SCAN+U+rVV10 (U = 2.4 eV on Ni), with Löwdin's projections of the states", "program": "our DFT code", "known_error": "In our tests on eleven compounds of Cr to Ni, VASP's U, which acts on other orbitals than our DFT code's, gave the d states 1 to 9 points more of the valence edge, in one made the lowest empty state another band's, and moved the d states' centre up by up to 0.4 eV and the anion's p down by up to 0.6 in the five where those were compared, while another choice of orbitals often changes a share by 10 to 60% of itself."}, "notes": ["Our DFT code projects the states on free atoms' orbitals, made orthogonal by Löwdin's method, and our own script averages over energy, so counts and shares are approximate.", "A shell's centre is the mean energy of the middle 80% of its filled states, over all its element's atoms, and its marks are the means around their 10% and 90% points. Its count includes its share of the bonds, so a formally empty shell has one too.", "What a shell has below the lowest energy that is counted, as in the 2s bands of N, O and F, is left out, so its count can be short.", "Energies are from the valence-band top, and states are counted down to −12 eV, or −17 for Sb 5s. A shell may have gaps between its marks, so its centre is a mean and needn't be a level. Weight in a distant band can pull a mark far out, and the centre too.", "The U lowers the filled states of the shell that it acts on and raises the empty ones, so these figures depend on its size.", "The shares of the highest filled and the lowest empty state are means over any states that are degenerate with them. Those within 0.3 eV can differ, since a flatter band nearby can outweigh that state.", "The rest of the states lies in shells that aren't named, such as most elements' outer s, or in no orbital, as between the atoms. Most metals' empty p shells aren't projected on, so their neighbours' counts and shares take in part of that weight.", "These states are calculated without spin–orbit coupling, which would split Sb 5p.", "The remaining notes are on the crystal's structure and ground state.", "In our tests on five chlorides and bromides, the gap in r²SCAN with a U was up to 1.5 eV too narrow. We have tested no fluoride, whose gap may be several eV too narrow.", "r²SCAN+U+rVV10 can choose the wrong magnetic order, or give one to a crystal that really has none."], "caution": "The crystal's structure or ground state is in some doubt; see the notes after the results.", "structure": {"cell": {"a": 4.841, "b": 17.904, "c": 7.407, "beta": 117.7}, "sites": [["Ni", "2a", 0, 0, 0], ["Sb", "4e", 0.3426, 0.2131, 0.4583], ["O", "4e", 0.051, 0.0692, 0.795], ["O", "4e", 0.1468, 0.5865, 0.3845], ["O", "4e", 0.4505, 0.0218, 0.2276], ["H", "4e", 0.1514, 0.5878, 0.8075], ["H", "4e", 0.1877, 0.113, 0.8364], ["H", "4e", 0.2621, 0.6275, 0.4757], ["H", "4e", 0.2882, 0.5664, 0.3347], ["H", "4e", 0.4327, 0.0548, 0.3286], ["H", "4e", 0.4497, 0.0235, 0.6965], ["F", "4e", 0.2092, 0.7178, 0.8704], ["F", "4e", 0.4159, 0.1809, 0.229], ["F", "4e", 0.435, 0.1843, 0.8594], ["F", "4e", 0.4513, 0.0969, 0.5311]], "relaxed_in": "r²SCAN+U+rVV10 (U = 2.4 eV on Ni)", "starting_structure": "a calculated one from the Materials Project"}, "values": {"filled_shells": {"Ni 3d": {"electrons_per_atom": 8.2, "centre_eV": -1.69, "lower_mark_eV": -4.7, "upper_mark_eV": -0.4}, "Sb 5s": {"electrons_per_atom": 1.7, "centre_eV": -4.73, "lower_mark_eV": -8.2, "upper_mark_eV": -0.2}, "Sb 5p": {"electrons_per_atom": 1.2, "centre_eV": -3.43, "lower_mark_eV": -5.0, "upper_mark_eV": -0.2}, "O 2p": {"electrons_per_atom": 5.0, "centre_eV": -4.01, "lower_mark_eV": -7.3, "upper_mark_eV": -1.1}, "H 1s": {"electrons_per_atom": 0.3, "centre_eV": -6.86, "lower_mark_eV": -7.7, "upper_mark_eV": -4.3}, "F 2p": {"electrons_per_atom": 5.6, "centre_eV": -3.1, "lower_mark_eV": -5.4, "upper_mark_eV": -1.8}}, "shares_within_0.3_eV_of_the_valence_band_top_percent": {"F 2p": 27, "O 2p": 27, "Sb 5s": 20, "Ni 3d": 15, "Sb 5p": 9, "the rest": 2}, "shares_within_0.3_eV_of_the_conduction_band_bottom_percent": {"Ni 3d": 85, "O 2p": 9, "Sb 5p": 2, "H 1s": 1, "the rest": 4}, "shares_of_the_highest_filled_state_percent": {"O 2p": 48, "Ni 3d": 24, "F 2p": 11, "Sb 5s": 9, "Sb 5p": 5, "H 1s": 1, "the rest": 2}, "shares_of_the_lowest_empty_state_percent": {"Ni 3d": 85, "O 2p": 7, "H 1s": 2, "Sb 5p": 1, "F 2p": 1, "the rest": 5}, "other_spins_edge_below_the_valence_band_top_eV": 0.13, "other_spins_edge_above_the_conduction_band_bottom_eV": 0.34, "top_and_bottom_have_opposite_spins": true}, "ground_state": {"method": "r²SCAN+U+rVV10", "program": "our DFT code", "energy_above_hull_meV_per_atom": 0, "magnetic_order": "ferromagnetic", "kind_of_order_is_decided_in_this_method": false}, "notes_on_the_results": {"notes": ["The remaining notes are on the crystal's structure and ground state.", "The magnetic order is undecided, since the lowest states are too close to rank with confidence."]}, "run_times": {"this_property": ["Our DFT code, r²SCAN+U+rVV10 single point with density of states (58 atoms, 72 k-points, 432-point k-mesh for the density of states, spin-polarised): 4.1 min on 16 vCPUs (AMD EPYC)."]}}